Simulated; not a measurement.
{"formula": "K3Pm2YSe6", "space_group": "C2/m", "property": "relaxed structure and formation energy", "method": {"name": "r²SCAN+rVV10", "program": "our DFT code"}, "notes": ["A learned potential took the relaxation's first steps, and DFT finished it. No distortion of lower symmetry was looked for, except any that an order of spins or orbitals brings, so the crystal may be unstable against one.", "The hull is built from a list of measured and predicted phases of these elements, in the same method. Most of those were relaxed by a learned potential and then loosely by DFT, which in a few left the potential's cell as it was.", "The density takes Pm's mass number as 145.", "A label such as K1 counts that element's sites, in the structure's order.", "The formation energy is relative to bcc K, double hcp Pm, hcp Y (ferromagnetic in r²SCAN+rVV10, unlike the real metal; the moments lower that metal by about 40 meV per Y atom) and trigonal Se.", "Our list of phases has no other structure of this formula, so none was compared.", "Pm is calculated as trivalent, with its 4f electrons held in the core, so their moment and levels are left out. Its PAW file is pslibrary's, regenerated with an added f projector that was set by agreement with VASP.", "Holding 4f in the core leaves false steps in formation energy from one lanthanide to the next. The energy above the hull mostly cancels these steps. A frozen 4f shell overstates the lanthanides' contraction. In our r²SCAN tests against measured cells, insulators' volumes were typically 2% too large with Pr or Nd and 1 to 2% too small with Dy to Tm, against 0.5% too large with Y, La or Lu.", "Promethium has no stable isotope, so this crystal is radioactive.", "The gap in r²SCAN+rVV10 is usually too narrow, but the 4f levels that are left out, above all Pr's and Tb's, can really lie inside a wide gap, and make the real one narrower still."], "structure": {"cell": {"a": 7.357, "b": 12.743, "c": 7.951, "beta": 107.98}, "sites": [["K", "2a", 0, 0, 0], ["K", "4g", 0, 0.332, 0], ["Pm", "4h", 0, 0.1665, 0.5], ["Y", "2d", 0, 0.5, 0.5], ["Se", "4i", 0.2432, 0, 0.7115], ["Se", "8j", 0.2341, 0.3363, 0.7112]], "relaxed_in": "r²SCAN+rVV10", "before_relaxation": {"source": "a calculated one from the Alexandria database", "space_group": "C2/m", "cell": {"a": 7.423, "b": 12.858, "c": 8.085, "beta": 107.83}, "sites": [["K", "2a", 0, 0, 0], ["K", "4g", 0, 0.3324, 0], ["Pm", "4h", 0, 0.1665, 0.5], ["Y", "2d", 0, 0.5, 0.5], ["Se", "4i", 0.2419, 0, 0.7084], ["Se", "8j", 0.2332, 0.3362, 0.7083]]}}, "values": {"formation_energy_eV_per_atom": -2.047, "energy_above_hull_meV_per_atom": 2, "band_gap_eV": 2.2, "gap_is_direct": false, "least_direct_gap_eV": 2.63, "density_g_per_cm3": 4.54, "volume_Å3_per_atom": 29.54, "magnetic_order_without_4f_moments": "none", "dimensions_of_bonding": 3, "is_polar": false, "nearest_neighbours_Å": {"Y–Se": 2.89, "Pm–Se": 2.95, "K–Se": 3.27}, "neighbours": {"K1": "6 Se (4 at 3.27 and 2 at 3.32 Å) [KSe₆ octahedron, angles 79 to 101°]", "K2": "6 Se (2 at 3.27, 2 at 3.28 and 2 at 3.31 Å) [KSe₆ octahedron, angles 79 to 100°]", "Pm": "6 Se at 2.95 Å [PmSe₆ octahedron, angles 86 to 93°]", "Y": "6 Se at 2.89 Å [YSe₆ octahedron]", "Se1": "1 Y at 2.89 Å, 2 Pm at 2.95 Å and 3 K (2 at 3.28 and 1 at 3.32 Å)", "Se2": "1 Y at 2.89 Å, 2 Pm at 2.95 Å and 3 K (2 at 3.27 and 1 at 3.31 Å)"}, "lowest_mixture_of_other_formulas": [{"formula": "KPmSe2", "space_group": "R-3m", "share_of_atoms": 0.667, "formation_energy_eV_per_atom": -2.043, "structure_is_by_analogy": true}, {"formula": "KYSe2", "space_group": "R-3m", "share_of_atoms": 0.333, "formation_energy_eV_per_atom": -2.06, "structure_is_by_analogy": true}], "energy_above_that_mixture_meV_per_atom": 2}, "notes_on_the_results": {"notes": ["Through its 6 Se, Pm shares edges with 3 Pm and 3 Y. Through its 6 Se, Y shares edges with 6 Pm. That count leaves out K.", "No moments survive from a start with parallel spins.", "The band gap is indirect, from Γ to the zone-boundary point k = (0, 1, 0). The least direct gap lies at a point near k = (0, 0.85, 0). Here k is in the reciprocal axes of the conventional cell."], "on_the_method": {"known_error": "On compounds with a large volume per atom in our tests, it missed measured formation enthalpies by 0.06 eV per atom and volumes by 1.7% on average. Its competing phases and elements may have used any of our builds. Put on one zero, their energies agreed within 0.13 meV per atom in nine of ten, but about one magnetic run in fifty ended in another state."}}, "run_times": {"relaxation_and_ground_state": ["The learned potential PET-OMat, first guess at the structure, which DFT may not use (12 atoms): 13 s on 4 vCPUs (AMD EPYC).", "Our DFT code, r²SCAN+rVV10 single point (12 atoms, 3×3×3 k-mesh, spin-polarised): 24 s on 4 vCPUs (Intel Xeon).", "Our DFT code, r²SCAN+rVV10 single point (12 atoms, 108 k-points): 12 s on 16 vCPUs (Intel Xeon).", "Our DFT code, r²SCAN+rVV10 relaxation (12 atoms, 3×3×3 k-mesh, 5 steps): 11 s on 16 vCPUs (Intel Xeon).", "Our DFT code, r²SCAN+rVV10 single point with band energies, 2 runs (12 atoms, 3×3×3 k-mesh): 8 s (bands at 47 k-points) and 15 s (bands at 69 k-points) on 16 vCPUs (Intel Xeon).", "Our DFT code, r²SCAN+rVV10 single point with band energies (12 atoms, 3×3×3 k-mesh, bands at 23 k-points): 28 s on 4 vCPUs (Intel Xeon).", "Together these used 17 vCPU-minutes."]}}